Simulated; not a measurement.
{"formula": "CsAu2F7", "space_group": "C2/c", "property": "point defect", "of": {"defect": "F vacancy", "site": ["F", "8f", 0.1322, 0.0333, 0.0486]}, "method": {"name": "DD-RSH-CAM supercell at one k-point, with the atoms held where r²SCAN left them after a search in PBEsol, and corrected for its size", "program": "VASP 6.6.1, with our DFT code for the band gap and the permittivities, and pydefect 0.10.1 for the correction", "known_error": "Seven anion vacancies' levels were 0.2 eV from measured ones on average."}, "notes": ["Only the nearest neighbours are listed, so longer bonds may be left out.", "The remaining notes are on the crystal's structure and ground state.", "In our tests on compounds of Rh, Ir, Pd, Pt or Au with oxygen or a halogen, the gap in r²SCAN was typically 30 to 50% narrower than HSE06's, which may itself be too wide.", "With spin–orbit coupling a gap in r²SCAN is usually too narrow, so it needn't be nearer the real one than the gap without."], "caution": "Some of these results are doubtful; see the notes after them.", "structure": {"cell": {"a": 11.452, "b": 10.803, "c": 7.464, "beta": 125.14}, "sites": [["Cs", "4e", 0, 0.193, 0.25], ["Au", "8f", 0.1868, 0.3999, 0.8533], ["F", "4e", 0, 0.6805, 0.25], ["F", "8f", 0.1322, 0.0333, 0.0486], ["F", "8f", 0.1421, 0.453, 0.4478], ["F", "8f", 0.2328, 0.2509, 0.7628]], "relaxed_in": "r²SCAN", "starting_structure": "a calculated one from the Materials Project"}, "values": {"host_band_gap_eV": 7.77, "stable_charges": [1, 0, -1], "transition_levels": [{"charges": "+1/0", "above_valence_band_eV": 3.89, "below_conduction_band_eV": 3.88}, {"charges": "0/-1", "above_valence_band_eV": 6.13, "below_conduction_band_eV": 1.63}]}, "ground_state": {"method": "r²SCAN", "program": "our DFT code", "energy_above_hull_meV_per_atom": 0, "magnetic_order": "none"}, "notes_on_the_results": {"notes": ["Charges from +1 to −3 were calculated, in a supercell of 80 atoms whose images lie 11.5 Å apart. There, at one mean-value k-point, away from Γ, VASP relaxed eleven defect structures with PBEsol, and then, with r²SCAN, the best at each charge that the defect held. A relaxation stops, often at its first step in the second functional, once it is predicted to gain under 4 meV more in the first or 8 meV in the second, and that gain is counted. One that runs out of steps may have up to 50 meV left. The size correction (after Kumagai and Oba) uses a static permittivity of 4.0 to 5.3 by axis. Of three sites it is on the one that is lowest at a charge of +1, by 0.09 and 1.42 eV in PBEsol. Its other charges were started only there, and on another site its levels may differ. Of the four sites that F has, only three were calculated.", "VASP then ran DD-RSH-CAM on three of the defect's structures and on the perfect cell, with the atoms held. Those are the states that were stable in r²SCAN or might become so, and the hybrid hasn't tested any other charge. The valence-band top is the perfect cell's highest level, moved by r²SCAN's step from its k-point to the true top, and the gap of 7.8 eV is DD-RSH-CAM's by our DFT code. These values leave out spin–orbit coupling, which narrows the ground state's gap by 0.13 eV. DD-RSH-CAM's share of exact exchange falls from 100% at short range to 40% at long range, which is the inverse of the crystal's electronic permittivity, and is half way between at 0.4 Å. Where a band edge is made of d levels whose shell isn't full, DD-RSH-CAM's gap can be far too wide: by 1 to 3 eV in the monoxides from MnO to NiO (Liu et al., 2020, J. Phys.: Condens. Matter 32, 015502). In our tests it is 0.7 eV too wide in TiO₂, whose shell is empty, and in LiCoO₂, whose cobalt has no moment, it is 6.5 eV where HSE06 gives 4.2.", "As the Fermi level rises through the gap, the defect's charge goes from +1 to 0, then −1. (+1/0) lies 3.89 eV above the valence-band top and 3.88 eV below the conduction-band bottom. (0/−1) lies 6.13 eV above the valence-band top and 1.63 eV below the conduction-band bottom.", "Counting from the valence-band top, the study from r²SCAN's energies, in HSE06's gap of 4.0 eV, has (+1/0) at 1.71 eV; (0/−1) at 3.16 eV. That puts (+1/0) 2.30 eV and (0/−1) 0.85 eV below HSE06's conduction-band bottom.", "At a charge of +1, one F atom nearby moves 1.3 Å, to lie between two empty sites, and then has 2 Au at 2.02 to 2.04 Å, while 2 other F atoms move 0.7 to 0.8 Å. At a charge of 0, with one unpaired electron and 76% of the atoms' spin on one Au, its nearest Au (at first 1.90 Å away) moves about 0.4 Å inwards. At a charge of −1, its nearest Au (at first 1.90 Å away) moves about 0.55 Å inwards.", "At a charge of −1, DD-RSH-CAM leaves a force of 1.5 eV/Å, net of any in the perfect cell, on an atom, so that state might gain up to some tenths of an eV by relaxing.", "In the study in r²SCAN, the last electron at a charge of −1 is bound hardly more deeply, if at all, than one that traps itself in the perfect crystal, which gains 0.93 eV with its self-interaction avoided. So it may belong or pass to the host, and that charge may not be stable."]}, "run_times": {"this_property": ["Our DFT code, r²SCAN DFPT permittivity and Born charges with their ground state (20 atoms, 45 k-points, further k-points of its own for the field's response): 41 s on 16 vCPUs (Intel Xeon).", "Our DFT code, RPA@r²SCAN dielectric matrix at one q-point with its ground state (20 atoms, 2 k-points, 1,575 empty bands, 150 eV screening cutoff): 75 s on 16 vCPUs (Intel Xeon).", "Our DFT code, DD-RSH-CAM single point (20 atoms, 3×3×3 k-mesh): 2.6 min on 16 vCPUs (Intel Xeon).", "Our DFT code, DD-RSH-CAM's screened stand-in single point with band energies (20 atoms, 3×3×3 k-mesh, bands at 6 k-points): 2.5 min on 16 vCPUs (Intel Xeon).", "Our DFT code, r²SCAN single point (20 atoms, 3×3×3 k-mesh): 12 s on 4 vCPUs (Intel Xeon).", "Our DFT code, HSE06 single point with band energies (20 atoms, 3×3×3 k-mesh, bands at 6 k-points): 2.6 min on 16 vCPUs (AMD EPYC).", "Our DFT code, r²SCAN single point with band energies (20 atoms, 48 k-points, bands at 4 k-points): 27 s on 4 vCPUs (Intel Xeon).", "Our DFT code, r²SCAN DFPT Γ-point phonons, permittivity and Born charges with their ground state (20 atoms, 45 k-points, further k-points of its own for the field's response): 76 s on 16 vCPUs (AMD EPYC).", "pydefect, finite-size charge corrections, 12 runs: 2 to 3 s each on 4 vCPUs, summing to 25 s.", "Its runs, timed or not, include those on the perfect crystal, and the semilocal search for the defect's structures."]}}